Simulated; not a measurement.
{"formula": "Na2UO2(P2O7)", "space_group": "Pna2_1", "property": "point defect", "of": {"defect": "N on O's site", "site": ["O", "4a", 0.0437, 0.5314, 0.7764]}, "method": {"name": "HSE06 supercell at one k-point, with the atoms held where r²SCAN left them after a search in PBEsol, and corrected for its size, with a higher spin's energy counted from its closed shell's by a second code", "program": "VASP 6.6.1, with our DFT code for the band gap and the permittivities, our DFT code for the energy of a higher spin against its closed shell, and pydefect 0.10.1 for the correction", "known_error": "Only two deep acceptors' levels were checked, which were 0.06 and 0.13 eV deeper than measured. None of those checks against measurement had a state whose energy was counted from its closed shell's by a second code, as one is here."}, "notes": ["The remaining notes are on the crystal's structure and ground state.", "Where empty 5f levels set the gap, that in r²SCAN can be far narrower than a hybrid functional's, and we haven't tested it against measurement.", "With spin–orbit coupling a gap in r²SCAN is usually too narrow, so it needn't be nearer the real one than the gap without."], "caution": "Some of these results are doubtful; see the notes after them.", "values": {"host_band_gap_eV": 4.31, "stable_charges": null, "transition_levels": [{"charges": "+1/0", "above_valence_band_eV": null, "below_conduction_band_eV": null}, {"charges": "0/-1", "above_valence_band_eV": 2.11, "below_conduction_band_eV": 2.2}]}, "structure": {"cell": {"a": 13.317, "b": 8.089, "c": 6.976}, "sites": [["Na", "4a", 0.0327, 0.017, 0], ["Na", "4a", 0.1643, 0.265, 0.2672], ["U", "4a", 0.2001, 0.7507, 0.2601], ["P", "4a", 0.0767, 0.3421, 0.7604], ["P", "4a", 0.0972, 0.7113, 0.7601], ["O", "4a", 0.0109, 0.8308, 0.7567], ["O", "4a", 0.0214, 0.7533, 0.2515], ["O", "4a", 0.0437, 0.5314, 0.7764], ["O", "4a", 0.14, 0.2915, 0.9337], ["O", "4a", 0.1447, 0.3164, 0.5882], ["O", "4a", 0.1762, 0.9697, 0.264], ["O", "4a", 0.1613, 0.7121, 0.5798], ["O", "4a", 0.1639, 0.7334, 0.9357], ["O", "4a", 0.2247, 0.5343, 0.2505]], "relaxed_in": "r²SCAN", "starting_structure": "a measured one from the Crystallography Open Database"}, "ground_state": {"method": "r²SCAN", "program": "our DFT code", "energy_above_hull_meV_per_atom": 0, "magnetic_order": "none"}, "notes_on_the_results": {"notes": ["Charges from +1 to −1 were calculated, in a supercell of 112 atoms whose images lie 10.7 Å apart. There, at one mean-value k-point, away from Γ, VASP relaxed eleven defect structures with PBEsol, and then, with r²SCAN, the best at each charge that the defect held. A relaxation stops, often at its first step in the second functional, once it is predicted to gain under 4 meV more in the first or 8 meV in the second, and that gain is counted. One that runs out of steps may have up to 50 meV left. The size correction (after Kumagai and Oba) uses a static permittivity of 6.5 to 11.9 by axis. Of three sites it is on the one that is lowest at a charge of −1, by 0.77 and 1.45 eV in PBEsol. Its other charges were started only there, and on another site its levels may differ. Of the nine sites that O has, only three were calculated.", "VASP then ran HSE06 on three of the defect's structures and on the perfect cell, with the atoms held. Those are the states that were stable in r²SCAN or might become so, and the hybrid hasn't tested any other charge. The valence-band top is the perfect cell's highest level, moved by r²SCAN's step from its k-point to the true top, and the gap of 4.3 eV is HSE06's by our DFT code. These values leave out spin–orbit coupling, which narrows the ground state's gap by 0.26 eV.", "The level (0/−1) lies 2.11 eV above the valence-band top and 2.20 eV below the conduction-band bottom.", "At a charge of −1, it has 2 P at 1.58 Å, where O had 2 P at 1.60 to 1.62 Å. At a charge of 0, with one unpaired electron and 65% of the atoms' spin on one N, it has 2 P at 1.65 Å, where O had 2 P at 1.60 to 1.62 Å, and lies 0.3 Å off the site. At a charge of +1, with two unpaired electrons and 60% of the atoms' spin on one N, it has 2 P at 1.68 Å, where O had 2 P at 1.60 to 1.62 Å.", "Where a closed shell's last filled and first empty orbitals lay close in energy and were at least partly localised, our DFT code relaxed it in r²SCAN both without spin and as a triplet. For the charge of +1, where they lay 0.07 eV apart, the triplet was then relaxed in VASP too, and there it lies 0.51 eV lower than the closed shell, and so takes its place. Our DFT code then ran HSE06 on both spins, each held at its own structure in r²SCAN. The higher spin's energy is VASP's for the closed shell plus our DFT code's difference, and its atoms' spins are our DFT code's, by Hirshfeld's partition. In HSE06 the triplet at +1 is 0.90 eV lower than the closed shell, and takes its place. No state with opposed spins and no net moment was sought.", "At a charge of +1, HSE06 leaves a force of 1.1 eV/Å, net of any in the perfect cell, on an atom, so that state might gain up to some tenths of an eV by relaxing.", "Much of the conduction-band bottom lies on U, whose 5f levels r²SCAN misplaces, so the defect's levels are less sure than usual.", "Each charge's spin was chosen at a k-point that splits degenerate levels, and in PBEsol unless another came close there or a triplet was run as above, so a higher one may be the true one. Only the nearest neighbours are listed, so longer bonds may be left out.", "In the study in r²SCAN, the last hole at a charge of +1 is bound hardly more deeply, if at all, than one that traps itself in the perfect crystal, which gains 0.82 eV with its self-interaction avoided. So it may belong or pass to the host, and that charge may not be stable. HSE06 often makes so wide a gap too narrow, by a few tenths of an eV or, in the widest, by over 2 eV, so levels may lie further from one edge or both than is given, and one just inside the true gap may be missed.", "With two or more holes, this defect may have a lower structure than the search found, since the atoms around it can then bond or move in more ways than were tried. So the values that this is likeliest to change aren't given, and the others are for the structures that were found.", "The remaining notes are on the crystal's structure and ground state.", "The ground state's band edges weren't searched for again with spin–orbit coupling, so its gap with that may be too wide."]}, "run_times": {"this_property": ["Our DFT code, r²SCAN single point (56 atoms, 18 k-points): 14 s on 16 vCPUs (AMD EPYC).", "Our DFT code, HSE06 single point (56 atoms, 18 k-points): 4.5 min on 32 vCPUs (AMD EPYC).", "Our DFT code, r²SCAN single point with band energies (56 atoms, 32 k-points, bands at 4 k-points): 23 s on 16 vCPUs (AMD EPYC).", "Our DFT code, r²SCAN DFPT Γ-point phonons, permittivity and Born charges with their ground state (56 atoms, 24 k-points, 96-point k-mesh for the field's response in a reduced basis): 2.3 h on 16 vCPUs (AMD EPYC).", "pydefect, finite-size charge corrections, 15 runs: 2 to 4 s each on 4 vCPUs, summing to 40 s.", "Our DFT code, r²SCAN relaxation of a supercell's atoms, to compare its spins, 2 runs (112 atoms, 1 k-point): 3.3 min (3 steps) and 9.7 min (spin-polarised, 5 steps) on 4 vCPUs (Intel Xeon).", "Our DFT code, HSE06 single point of a supercell, to compare its spins, 2 runs (112 atoms, 1 k-point): 6.0 min and 10 min (spin-polarised) on 4 vCPUs (Intel Xeon).", "Its runs, timed or not, include those on the perfect crystal, and the semilocal search for the defect's structures."]}}